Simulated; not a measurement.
{"formula": "Rh3Sn2Sb2", "space_group": "P2_1/c", "property": "orbital make-up of the electronic states", "method": {"name": "r²SCAN, with Löwdin's projections of the states", "program": "our DFT code", "known_error": "In our tests on 61 crystals, our DFT code and VASP agreed within 0.05 eV on a centre and 1 point on a share nine times in ten, but another choice of orbitals often changes a share by 10 to 60% of itself, and typically moves a centre by 0.1 eV, or by 0.3 for an early metal's d and 0.7 for a metal's p."}, "notes": ["Our DFT code projects the states on free atoms' orbitals, made orthogonal by Löwdin's method, and our own script averages over energy, so counts and shares are approximate.", "A shell's centre is the mean energy of the middle 80% of its filled states, over all its element's atoms, and its marks are the means around their 10% and 90% points. Its count includes its share of the bonds, so a formally empty shell has one too.", "Energies are from the Fermi level, and states are counted down to −12 eV, or −17 for Sn 5s, Sn 5p, Sb 5s and Sb 5p. A shell may have gaps between its marks, so its centre is a mean and needn't be a level. Weight in a distant band can pull a mark far out, and the centre too.", "Densities of states are of both spins, and are converged to about 5%, except beside narrow peaks and in dips. Those at the Fermi level are averaged over about 0.1 eV, so beside a steep edge they take in its tail.", "The rest of the states lies in shells that aren't named, such as most elements' outer s, or in no orbital, as between the atoms. Most metals' empty p shells aren't projected on, so their neighbours' counts and shares take in part of that weight.", "These states are calculated without spin–orbit coupling, which would split Sb 5p and Sn 5p."], "values": {"filled_shells": {"Rh 4d": {"electrons_per_atom": 8.5, "centre_eV": -2.76, "lower_mark_eV": -4.8, "upper_mark_eV": -1.2}, "Sn 5s": {"electrons_per_atom": 1.5, "centre_eV": -7.4, "lower_mark_eV": -8.9, "upper_mark_eV": -3.1}, "Sn 5p": {"electrons_per_atom": 2.4, "centre_eV": -3.09, "lower_mark_eV": -6.7, "upper_mark_eV": -0.7}, "Sb 5s": {"electrons_per_atom": 1.6, "centre_eV": -9.73, "lower_mark_eV": -11.1, "upper_mark_eV": -4.6}, "Sb 5p": {"electrons_per_atom": 3.1, "centre_eV": -3.51, "lower_mark_eV": -5.9, "upper_mark_eV": -0.8}}, "states_at_the_fermi_level_per_eV_per_atom": 0.44, "mean_states_per_eV_per_atom_in_ranges_from_the_fermi_level": {"−1.5 to 0 eV": 0.59, "−0.3 to 0 eV": 0.41, "0 to 0.3 eV": 0.42, "0 to 1.5 eV": 0.41}, "shares_at_the_fermi_level_percent": {"Rh 4d": 43, "Sb 5p": 28, "Sn 5p": 19, "Sn 5s": 3, "Sb 5s": 2, "the rest": 5}, "states_at_the_fermi_level_per_eV_per_atom_of_its_element": {"Rh 4d": 0.45, "Sn 5s": 0.045, "Sn 5p": 0.29, "Sb 5s": 0.035, "Sb 5p": 0.44}}, "structure": {"cell": {"a": 6.87, "b": 6.867, "c": 6.779, "beta": 113.61}, "sites": [["Rh", "2a", 0, 0, 0], ["Rh", "4e", 0.283, 0.0023, 0.787], ["Sn", "4e", 0.1232, 0.1567, 0.3908], ["Sb", "4e", 0.3674, 0.6709, 0.6611]], "relaxed_in": "r²SCAN", "starting_structure": "a calculated one from the Alexandria database"}, "ground_state": {"method": "r²SCAN", "program": "our DFT code", "energy_above_hull_meV_per_atom": 80, "magnetic_order": "none"}, "notes_on_the_results": {"notes": ["Within 1.5 eV of the Fermi level the density of states, per eV and atom and averaged over about 0.1 eV, is highest (0.94) at the lower end of that range. Within 1.5 eV of the Fermi level it is lowest (0.34) at +0.35 eV."]}, "run_times": {"this_property": ["Our DFT code, r²SCAN single point with density of states (14 atoms, 180 k-points, 1,210-point k-mesh for the density of states): 2.5 min on 16 vCPUs (Intel Xeon)."]}}